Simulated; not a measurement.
{"formula": "NdGaO3", "space_group": "Pnma", "property": "relaxed structure and ground state", "method": {"name": "r²SCANh", "program": "our DFT code", "in_general": "The crystal is relaxed with density functional theory in our DFT code, a plane-wave PAW code, using r²SCANh, a hybrid of r²SCAN with a tenth of exact exchange, with spin. DFT starts from a learned potential's guess (PET-MAD or PET-OMat) where that lies near the starting structure, and from the starting structure too where the guess goes far. A few collinear magnetic orders are tried wherever a moment survives, and the relaxation keeps the starting symmetry unless such an order lowers it. All this is at 0 K, for perfectly ordered crystals, without zero-point energy, spin–orbit coupling, a Hubbard U or long-range dispersion forces. Here r²SCAN relaxes each crystal first and searches its magnetic orders. r²SCANh then relaxes it again on a coarser k-mesh, and its energy is corrected to the usual mesh by the change that r²SCAN shows between the two. That leaves an error of about 2 meV per atom in an insulator, and up to 20 in a metal. Where both functionals give a crystal no moments and a gap of over 0.15 eV, and r²SCAN shows that the coarser mesh displaces its structure, that is corrected in the same way.", "caveats": ["Holding 4f in the core can leave false steps in formation energy against La and Lu, which keep it in the valence. We haven't measured them in r²SCANh. A frozen 4f shell overstates the lanthanides' contraction. In our r²SCAN tests against measured cells, insulators' volumes were typically 2% too large with Pr or Nd and 1 to 2% too small with Dy to Tm, against 0.5% too large with Y, La or Lu.", "Our PAW files hold the 4f electrons of Nd in the core, as those of a trivalent ion, so its 4f moments and levels are left out unless a method treats that shell by name."]}, "notes": ["Nd is calculated as trivalent, with its 4f electrons held in the core, so their moment and levels are left out. Its PAW file is pslibrary's, regenerated by Quantum ESPRESSO 7.5's atomic code with an added f projector that was set by agreement with VASP.", "Holding 4f in the core can leave false steps in formation energy against La and Lu, which keep it in the valence. We haven't measured them in r²SCANh. A frozen 4f shell overstates the lanthanides' contraction. In our r²SCAN tests against measured cells, insulators' volumes were typically 2% too large with Pr or Nd and 1 to 2% too small with Dy to Tm, against 0.5% too large with Y, La or Lu."], "structure": {"cell": {"a": 5.5, "b": 7.699, "c": 5.421}, "sites": [["Nd", "4c", 0.0438, 0.25, 0.4895], ["Ga", "4a", 0, 0, 0], ["O", "4c", 0.4827, 0.25, 0.5792], ["O", "8d", 0.2121, 0.5425, 0.7129]], "relaxed_in": "r²SCANh", "starting_structure": "a measured one from the Crystallography Open Database", "before_relaxation": {"space_group": "Pnma", "cell": {"a": 5.495, "b": 7.687, "c": 5.418}, "sites": [["Nd", "4c", 0.0427, 0.25, 0.4909], ["Ga", "4a", 0, 0, 0], ["O", "4c", 0.4819, 0.25, 0.5803], ["O", "8d", 0.2092, 0.5426, 0.7098]]}}, "values": {"volume_Å3_per_atom": 11.48, "density_g_per_cm3": 7.58, "formation_energy_eV_per_atom": -2.96, "band_gap_eV": 5.58, "least_direct_gap_eV": 5.66, "magnetic_order_without_4f_moments": "none"}, "measured": ["Measured at an unlisted temperature: a = 5.495 Å, b = 7.687 Å and c = 5.418 Å (Vasylechko et al., Journal of Alloys and Compounds 297, 46, 2000; COD 1522094). The relaxed volume is 0.3% larger. In the measured cell, the relaxed fractional coordinates put every atom within 0.03 Å of its measured place."], "notes_on_the_results": {"notes": ["Relaxed NdGaO₃: space group Pnma, 20 atoms in the primitive cell, 11.48 Å³ per atom, 7.58 g/cm³", "Neighbours: Nd has 8 O at 2.36 to 2.72 Å [2 more O at 3.10 to 3.12 Å]. Ga has 6 O (4 at 1.97 and 2 at 1.99 Å) [GaO₆ octahedron]. O1 has 2 Ga at 1.97 Å (154° apart) and 2 Nd at 2.36 and 2.46 Å. O2 has 2 Ga at 1.97 and 1.99 Å (154° apart) and 3 Nd (1 at 2.40, 1 at 2.57 and 1 at 2.72 Å). The shortest Nd–Ga distance is 3.16 Å, Nd–Nd 3.78 Å and Ga–Ga 3.85 Å.", "Formation energy: −2.960 eV per atom, from double hcp Nd (space group P6_3/mmc), α-Ga (space group Cmce) and O₂ molecules.", "Magnetism: no moments. Nd's 4f moment is left out, since its 4f electrons are held in the core.", "r²SCAN had relaxed the crystal to 11.57 Å³ per atom.", "Band gap (r²SCANh): 5.58 eV, indirect, from the zone-boundary point k = (0.5, 0, 0.5) to Γ. The least direct gap is 5.66 eV, at Γ. On this structure r²SCAN's gap is 4.67 eV, and its least direct gap is 4.78 eV. Here k is in the reciprocal axes of the conventional cell."]}, "run_times": {"this_calculation": ["The learned potential PET-OMat, first guess at the structure, which DFT may not use (20 atoms): 8 s on 4 vCPUs (AMD EPYC).", "Our DFT code, r²SCAN single point, 4 runs (20 atoms): from 5 s (18 k-points) to 21 s (36 k-points, spin-polarised) on 4 vCPUs, summing to 66 s.", "Our DFT code, r²SCAN relaxation (20 atoms, 36 k-points, 5 steps): 15 s on 4 vCPUs (Intel Xeon 6975P-C).", "Our DFT code, r²SCANh relaxation (20 atoms, 18 k-points, 6 steps): 2.2 min on 16 vCPUs (Intel Xeon).", "Our DFT code, r²SCAN single point with band energies (20 atoms, 36 k-points, bands at 73 k-points): 13 s on 16 vCPUs (Intel Xeon).", "Our DFT code, r²SCAN single point with band energies (20 atoms, 36 k-points, bands at 15 k-points): 13 s on 4 vCPUs (Intel Xeon).", "Our DFT code, r²SCANh single point with band energies (20 atoms, 24 k-points, bands at 2 k-points): 60 s on 16 vCPUs (AMD EPYC).", "Together these used 62 vCPU-minutes."]}}